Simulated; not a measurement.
{"formula": "K3Ba2RuO6", "space_group": "C2/m", "property": "altermagnetism and spin splitting", "method": {"name": "r²SCAN", "program": "dft", "known_error": "Its classing of a given order agreed with a second analysis for all 137 antiferromagnets in our tests, so it is as sure as the calculated order and structure."}, "notes": ["The remaining notes are on the crystal's structure and ground state.", "r²SCAN can choose the wrong magnetic order, or give one to a crystal that really has none."], "caution": "The crystal's structure or ground state is in some doubt; see the notes after the results.", "structure": {"cell": {"a": 6.32, "b": 11.029, "c": 6.427, "beta": 109.2}, "sites": [["K", "2a", 0, 0, 0], ["K", "4g", 0, 0.3467, 0], ["Ba", "4h", 0, 0.1679, 0.5], ["Ru", "2d", 0, 0.5, 0.5], ["O", "4i", 0.2989, 0, 0.686], ["O", "8j", 0.1933, 0.3705, 0.6925]], "relaxed_in": "r²SCAN", "starting_structure": "a calculated one from the Alexandria database"}, "values": {"is_altermagnet": false, "largest_spin_moment_within_a_sphere_μB": 1.65}, "ground_state": {"method": "r²SCAN", "program": "dft", "energy_above_hull_meV_per_atom": 36, "magnetic_order": "antiferromagnetic"}, "notes_on_the_results": {"notes": ["In the calculated order, spins are parallel out to 6.32 Å, and opposed in all of the Ru–Ru pairs at 6.36 Å and in all at 6.43 Å. The real crystal's pattern can be another.", "It isn't an altermagnet, since a translation takes one spin's atoms to the other's, which makes the two spins' bands the same at every k-point. None of the orders that were searched is one.", "The remaining notes are on the crystal's structure and ground state.", "Without a U, the gap in r²SCAN of a compound with moments on an open d shell can be several times too narrow.", "The ground state leaves out spin–orbit coupling, which is strong on Ru, and can change or remove the moments, and with them the order and any gap."]}}